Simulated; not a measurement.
{"formula": "La3Mg4Zn4", "space_group": "Immm", "property": "relaxed structure and formation energy", "method": {"name": "r²SCAN", "program": "dft", "known_error": "On alloys and other crystals with few anions or none in our tests, it missed measured formation enthalpies by 0.05 eV per atom and volumes by 1.5% on average."}, "notes": ["A learned potential took the relaxation's first steps, and DFT finished it. No distortion of lower symmetry was looked for, except any that an order of spins or orbitals brings, so the crystal may be unstable against one.", "The hull is built from a list of measured and predicted phases of these elements, in the same method. Most of those were relaxed by a learned potential and then loosely by DFT, which in a few left the potential's cell as it was.", "The states at the Fermi level are averaged over about 0.1 eV.", "A label such as La1 counts that element's sites, in the structure's order.", "The formation energy is relative to double hcp La, hcp Mg and hcp Zn.", "Our list of phases has no other structure of this formula, so none was compared."], "caution": "Some of these results are doubtful; see the notes after them.", "values": {"formation_energy_eV_per_atom": -0.236, "energy_above_hull_meV_per_atom": 55, "cohesive_energy_eV_per_atom": 2.47, "band_gap_eV": 0.0, "states_at_fermi_level_per_eV_per_atom": 0.88, "unenhanced_sommerfeld_coefficient_mJ_per_K2_per_mol_of_atoms": 2.07, "density_g_per_cm3": 4.86, "volume_Å3_per_atom": 24.11, "magnetic_order": "none", "kind_of_order_is_decided_in_this_method": false, "list_of_orders": [{"order": "parallel spins (0.2 μB on La)", "energy_meV_per_magnetic_atom": 0}, {"order": "no moments", "energy_meV_per_magnetic_atom": 15.6}], "dimensions_of_bonding": 3, "is_polar": false, "nearest_neighbours_Å": {"Mg–Zn": 2.78, "La–Zn": 3.18}, "neighbours": {"La1": "6 Zn (4 at 3.32 and 2 at 3.37 Å) and 8 Mg at 3.78 Å", "La2": "6 Zn (4 at 3.18 and 2 at 3.32 Å), 1 La at 3.26 Å and 6 Mg (4 at 3.47 and 2 at 3.51 Å)", "Mg": "4 Zn (1 at 2.78, 1 at 2.81 and 2 at 2.83 Å), 3 Mg (1 at 2.99 and 2 at 3.28 Å) and 5 La (2 at 3.47, 1 at 3.51 and 2 at 3.78 Å)", "Zn1": "2 Mg at 2.78 Å, 1 Zn at 3.01 Å and 6 La (4 at 3.18 and 2 at 3.32 Å)", "Zn2": "6 Mg (2 at 2.81 and 4 at 2.83 Å) and 3 La (2 at 3.32 and 1 at 3.37 Å)"}, "lowest_mixture_of_other_formulas": [{"formula": "LaMgZn2", "space_group": "Fm-3m", "share_of_atoms": 0.545, "formation_energy_eV_per_atom": -0.341, "structure_is_from": "the Materials Project"}, {"formula": "LaMgZn", "space_group": "P-62m", "share_of_atoms": 0.273, "formation_energy_eV_per_atom": -0.284, "structure_is_by_analogy": true}, {"formula": "LaMg3", "space_group": "Fm-3m", "share_of_atoms": 0.182, "formation_energy_eV_per_atom": -0.152, "structure_is_from": "the Materials Project"}], "energy_above_that_mixture_meV_per_atom": 55}, "structure": {"cell": {"a": 4.555, "b": 7.84, "c": 14.853}, "sites": [["La", "2a", 0, 0, 0], ["La", "4j", 0.5, 0, 0.3903], ["Mg", "8l", 0, 0.3091, 0.3232], ["Zn", "4h", 0, 0.1921, 0.5], ["Zn", "4i", 0, 0, 0.2272]], "relaxed_in": "r²SCAN", "before_relaxation": {"source": "a calculated one from the Alexandria database", "space_group": "Immm", "cell": {"a": 4.554, "b": 7.86, "c": 14.956}, "sites": [["La", "2a", 0, 0, 0], ["La", "4j", 0.5, 0, 0.3886], ["Mg", "8l", 0, 0.309, 0.3245], ["Zn", "4h", 0, 0.192, 0.5], ["Zn", "4i", 0, 0, 0.2272]]}}, "notes_on_the_results": {"notes": ["The magnetic order is undecided, since the lowest states are too close to rank with confidence. One of them has a net moment of 2.1 μB per formula unit, and the values are for another.", "This is the lowest state found from 13 collinear starts. The list's distances and energies, per La, are from rougher runs with fewer k-points, on the structure relaxed from parallel spins. With the two compared states relaxed and with the full k-points, this state lies 1.5 meV per La below parallel spins."]}, "run_times": {"relaxation_and_ground_state": ["The learned potential PET-MAD, first guess at the structure, which DFT may not use (11 atoms): 13 s on 4 vCPUs (AMD EPYC).", "r²SCAN single point, 11 runs (11 atoms): from 9 s (135 k-points, light settings) to 3.5 min (135 k-points, spin-polarised, light settings) on 4 vCPUs, summing to 19 min.", "r²SCAN single point, 21 runs: from 15 s (11 atoms, 384 k-points) to 8.1 min (22 atoms, 64 k-points, spin-polarised, light settings) on 16 vCPUs, summing to 40 min.", "r²SCAN relaxation, 2 runs (11 atoms, 6 steps): 20 s (135 k-points) and 69 s (160 k-points, spin-polarised) on 16 vCPUs (AMD EPYC).", "r²SCAN single point with band energies (11 atoms, 192 k-points, bands at 175 k-points): 19 s on 16 vCPUs (Intel Xeon).", "Together these used 12 vCPU-hours."]}}